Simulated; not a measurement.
{"material": "amorphous SiO₂/largely crystalline HfO₂ with an oxide layer of 75% Ca and 25% In", "family": "dipole layers between amorphous silica and largely crystalline hafnia", "design": {"dopant": "In", "codopant": "Ca", "share": 75}, "added_cations_1e14_per_cm2": {"Ca": 5.44, "In": 1.81}, "method": "Learned potentials made this structure. NEP89 quenched the two films, and PET-MAD relaxed them, and then, with every mass set to 25 u, melted the middle of the stack at 5000 K, held it at 3200 K for 4.5 ps, cooled it to 1400 K in 9 ps and then to 100 K, and relaxed it. r²SCAN at 500 eV (PAW, Γ point, dipole correction) then relaxed it for up to 12 steps, towards 0.12 eV/Å. Atoms tagged 0 stayed where the potentials put them, and those tagged 2 moved as one body. The undoped stacks' and crystalline oxides' values were calculated beforehand in the DFT code, with the same PAW files. A threshold shift is the vacuum step of a blank, which is the same stack with a layer of HfO₂, less this stack's.", "check_against_measurements": "This method missed its check: for six elements, differences between mean shifts were 0.32 V off, where 0.25 was allowed and predicting no change gives 0.44. That supports a large change's direction, and not its size. The other quantities are unchecked. No measured shift was compared for Ca. No measured shift was compared for In.", "limits": "There is no silicon channel, gate metal or fixed charge, and the layer was put at the interface by hand. The potentials have no explicit long-range electrostatics. PET-MAD's energies favour large dipoles more than r²SCAN's do, so it probably exaggerates differences between layers. The slab's free faces can set its gap. The melt's height is fixed by an assumed volume for each oxide, which the added thickness mostly repeats.", "note": "This is one small glass. Its step scatters from glass to glass by 0.6 to 1.2 V, depending on the layer, so only the mean of many is a prediction. A state's shares are as the DFT code divides it among the atoms, and another division would give other shares.", "zero_of_the_shifts": "The blank only adds HfO₂ to HfO₂, which should shift nothing, yet its vacuum step lies 0.26 ± 0.05 V from that of the stack with no layer, for an unknown cause. So the zero of these shifts is unsure by about that much, and those from the blank were mostly more negative than the measured ones.", "threshold_shift_of_all_cells_V": {"mean": -0.703, "standard_error": 0.071, "cells": 127, "mean_from_the_stack_with_no_layer": -0.442}, "r2SCAN": {"vacuum_step_hafnia_less_silica_eV": -2.39, "slab_gap_eV": 2.882, "highest_filled_state_shares": {"O": 0.94, "Si": 0.05, "Hf": 0.0, "In": 0.0, "Ca": 0.02}, "lowest_empty_state_shares": {"O": 0.39, "Si": 0.0, "Hf": 0.61, "In": 0.0, "Ca": 0.0}, "threshold_shift_V": 1.593, "largest_force_left_eV_per_angstrom": 0.052, "dopants": {"Ca": {"effective_coordination_number": 4.85, "oxygen_bond_angstrom": 2.37, "share_of_its_oxygens_on_Si": 0.58, "share_of_its_oxygens_on_Hf": 0.5}, "In": {"effective_coordination_number": 4.45, "oxygen_bond_angstrom": 2.112, "share_of_its_oxygens_on_Si": 0.56, "share_of_its_oxygens_on_Hf": 0.44}}, "Si_O_Si_bridges": 41, "oxygens_on_one_Si": 14, "O_O_bonds": 0}, "structure_from_the_learned_potentials": {"cell_angstrom": [10.5, 10.5, 29.0], "elements": "O Si O O Si O O O Si O O O Si Si O O Si O O Si Si Si O O O O O O O Si Si O O Si O Si Si O Si O O O O O O O Si O O Si O Si O Si O Si O O O Si O O O Si O O Si Si O O O O O O Hf O O Hf O Hf O Hf O O Hf O O O O O O Hf O O Hf Hf O O Hf O Hf O O O O O O Hf Hf Hf O Hf O Hf Hf O Hf O O O O Hf O O O Hf Hf O O Hf O O O Hf O O Hf O O O Hf O O O O O O In Ca Ca Ca Ca O Ca O In O O O Ca O", "tags": "11101001111001111000000001101101110011010000100011111010011010010000101122212222121121212211212111112211211111222112112211221221122212111222122111111111111111111", "positions_angstrom": [[10.267, 8.425, 12.557], [9.411, 9.836, 12.21], [5.987, 6.187, 9.209], [5.727, 4.44, 7.537], [6.299, 9.867, 13.037], [9.86, 3.636, 6.138], [4.069, 10.345, 7.876], [7.413, 7.796, 10.642], [8.647, 0.026, 16.225], [7.105, 4.074, 10.048], [5.636, 5.975, 11.83], [3.89, 1.062, 5.534], [5.192, 7.603, 6.322], [5.885, 1.768, 11.172], [1.128, 4.653, 10.181], [3.224, 5.83, 9.467], [1.538, 6.034, 9.554], [2.062, 2.992, 5.886], [9.553, 6.292, 6.296], [6.739, 4.906, 8.695], [4.602, 10.347, 6.331], [10.162, 10.208, 6.764], [0.714, 2.523, 8.074], [4.682, 3.587, 5.45], [3.867, 2.398, 7.792], [7.915, 9.778, 12.88], [2.411, 1.665, 12.455], [0.279, 1.008, 5.966], [8.974, 2.352, 9.437], [8.414, 8.61, 9.63], [3.622, 2.554, 6.173], [1.233, 7.33, 10.508], [5.017, 2.973, 11.87], [5.938, 7.474, 11.339], [6.201, 0.14, 6.499], [4.479, 6.776, 9.165], [1.319, 8.179, 11.908], [0.711, 1.41, 10.424], [4.22, 1.172, 8.818], [3.168, 1.123, 10.052], [7.399, 4.626, 5.562], [4.439, 8.884, 5.624], [8.222, 4.952, 8.009], [5.248, 6.187, 5.527], [5.622, 1.535, 9.575], [1.017, 6.368, 8.003], [5.783, 4.693, 5.945], [9.318, 7.638, 8.631], [0.201, 5.595, 13.382], [9.599, 4.445, 13.218], [1.882, 9.66, 11.435], [1.986, 0.739, 11.188], [10.219, 0.544, 12.781], [8.778, 4.847, 6.462], [5.596, 0.393, 11.953], [7.301, 9.563, 7.001], [8.658, 9.953, 6.222], [7.344, 1.056, 16.254], [2.234, 7.551, 13.036], [10.303, 7.266, 7.387], [7.433, 2.142, 11.568], [10.142, 0.188, 8.318], [4.367, 7.405, 7.692], [8.335, 3.162, 10.658], [7.586, 9.566, 8.604], [0.325, 8.695, 6.733], [10.347, 1.604, 9.085], [0.586, 2.57, 6.458], [9.826, 3.217, 14.238], [6.732, 8.081, 6.599], [9.221, 9.643, 10.588], [4.704, 7.899, 10.329], [8.694, 9.331, 21.536], [5.194, 6.608, 21.735], [1.695, 8.083, 23.121], [5.906, 7.877, 18.239], [3.436, 1.687, 23.545], [10.441, 0.246, 22.015], [5.187, 4.079, 21.538], [10.441, 5.495, 22.022], [3.063, 1.303, 15.698], [5.196, 8.082, 23.126], [4.961, 2.32, 18.189], [8.658, 2.366, 17.964], [6.942, 0.244, 22.022], [3.447, 4.719, 19.887], [6.94, 1.684, 23.55], [8.751, 10.309, 17.925], [10.444, 9.378, 23.488], [1.692, 6.608, 21.733], [5.848, 3.74, 14.733], [8.696, 3.833, 19.402], [1.691, 1.359, 21.729], [1.659, 10.384, 17.84], [8.688, 2.831, 23.126], [1.841, 9.206, 19.452], [0.252, 8.035, 19.066], [5.642, 10.305, 14.415], [6.795, 1.217, 18.261], [6.518, 6.433, 15.866], [1.688, 2.83, 23.122], [6.947, 9.378, 23.498], [3.364, 8.023, 19.343], [10.03, 0.929, 16.135], [3.444, 6.938, 23.545], [10.442, 0.005, 19.874], [3.448, 0.107, 19.879], [5.263, 3.939, 19.408], [0.043, 1.301, 18.21], [4.699, 5.248, 15.707], [10.44, 1.684, 23.546], [3.442, 5.495, 22.02], [8.693, 6.609, 21.734], [3.344, 1.101, 17.554], [1.562, 4.084, 19.364], [8.691, 1.361, 21.733], [10.343, 6.397, 17.812], [8.495, 7.44, 18.417], [3.446, 9.381, 23.496], [10.445, 6.936, 23.549], [6.935, 2.686, 19.708], [8.919, 9.05, 19.444], [5.199, 9.329, 21.54], [5.192, 1.357, 21.736], [6.914, 5.261, 19.775], [8.695, 8.082, 23.123], [6.941, 5.494, 22.023], [8.706, 4.998, 17.614], [10.324, 5.284, 19.867], [3.441, 0.245, 22.019], [6.932, 4.127, 23.5], [1.698, 9.33, 21.535], [3.8, 6.99, 15.594], [5.188, 2.832, 23.124], [6.947, 10.268, 19.793], [10.423, 2.758, 19.657], [4.989, 9.159, 19.401], [8.682, 4.081, 21.542], [6.946, 6.934, 23.55], [1.688, 4.079, 21.539], [6.936, 6.276, 17.8], [10.434, 4.126, 23.496], [3.437, 4.13, 23.496], [5.301, 4.942, 17.657], [1.442, 5.258, 17.828], [0.24, 6.873, 15.951], [8.435, 9.126, 15.552], [1.896, 6.272, 14.619], [8.158, 3.274, 15.711], [5.433, 8.59, 15.881], [2.754, 3.656, 11.165], [0.869, 1.566, 14.3], [5.076, 10.336, 17.72], [9.123, 7.32, 14.357], [3.128, 4.54, 14.677], [6.34, 4.441, 12.856], [9.311, 3.94, 11.654], [5.822, 8.358, 12.693], [8.152, 5.131, 13.658], [4.394, 1.783, 14.009], [1.88, 2.43, 18.172]]}, "structure_after_r2SCAN": {"cell_angstrom": [10.5, 10.5, 29.0], "elements": "O Si O O Si O O O Si O O O Si Si O O Si O O Si Si Si O O O O O O O Si Si O O Si O Si Si O Si O O O O O O O Si O O Si O Si O Si O Si O O O Si O O O Si O O Si Si O O O O O O Hf O O Hf O Hf O Hf O O Hf O O O O O O Hf O O Hf Hf O O Hf O Hf O O O O O O Hf Hf Hf O Hf O Hf Hf O Hf O O O O Hf O O O Hf Hf O O Hf O O O Hf O O Hf O O O Hf O O O O O O In Ca Ca Ca Ca O Ca O In O O O Ca O", "tags": "11101001111001111000000001101101110011010000100011111010011010010000101122212222121121212211212111112211211111222112112211221221122212111222122111111111111111111", "positions_angstrom": [[10.192, 8.435, 12.524], [9.338, 9.844, 12.156], [5.987, 6.177, 9.234], [5.727, 4.44, 7.537], [6.227, 9.786, 12.944], [9.86, 3.636, 6.138], [4.069, 10.345, 7.876], [7.446, 7.735, 10.64], [8.288, -0.32, 15.939], [7.1, 4.059, 10.05], [5.634, 5.892, 11.83], [3.89, 1.062, 5.534], [5.192, 7.603, 6.322], [5.808, 1.684, 11.097], [1.138, 4.704, 10.274], [3.208, 5.876, 9.474], [1.534, 6.044, 9.558], [2.062, 2.992, 5.886], [9.553, 6.292, 6.296], [6.739, 4.906, 8.695], [4.602, 10.347, 6.331], [10.162, 10.208, 6.764], [0.714, 2.523, 8.074], [4.682, 3.587, 5.45], [3.867, 2.398, 7.792], [7.842, 9.846, 12.828], [2.34, 1.663, 12.451], [0.279, 1.008, 5.966], [8.918, 2.275, 9.394], [8.402, 8.588, 9.605], [3.622, 2.554, 6.173], [1.191, 7.381, 10.461], [4.903, 2.854, 11.781], [5.965, 7.372, 11.305], [6.201, 0.14, 6.499], [4.479, 6.776, 9.165], [1.254, 8.213, 11.857], [0.7, 1.42, 10.414], [4.22, 1.172, 8.818], [3.207, 1.027, 10.064], [7.399, 4.626, 5.562], [4.439, 8.884, 5.624], [8.222, 4.952, 8.009], [5.248, 6.187, 5.527], [5.659, 1.506, 9.497], [1.017, 6.368, 8.003], [5.783, 4.693, 5.945], [9.318, 7.638, 8.631], [0.108, 5.475, 13.218], [9.55, 4.275, 13.163], [1.827, 9.694, 11.451], [1.985, 0.768, 11.146], [10.112, 0.577, 12.69], [8.778, 4.847, 6.462], [5.548, 0.266, 11.813], [7.301, 9.563, 7.001], [8.658, 9.953, 6.222], [7.032, 0.752, 15.989], [2.135, 7.554, 13.002], [10.303, 7.266, 7.387], [7.337, 2.115, 11.551], [10.142, 0.188, 8.318], [4.367, 7.405, 7.692], [8.289, 3.073, 10.614], [7.586, 9.566, 8.604], [0.325, 8.695, 6.733], [10.347, 1.604, 9.085], [0.586, 2.57, 6.458], [9.828, 3.117, 14.242], [6.732, 8.081, 6.599], [9.184, 9.64, 10.552], [4.73, 7.88, 10.349], [8.331, 8.883, 21.208], [4.832, 6.16, 21.408], [1.332, 7.634, 22.794], [5.637, 7.476, 18.016], [3.073, 1.238, 23.217], [10.078, -0.202, 21.687], [4.825, 3.63, 21.211], [10.078, 5.046, 21.694], [2.822, 1.064, 15.463], [4.834, 7.633, 22.798], [4.587, 1.909, 17.947], [8.354, 1.976, 17.684], [6.579, -0.204, 21.695], [3.09, 4.326, 19.556], [6.577, 1.236, 23.222], [8.388, 9.923, 17.626], [10.082, 8.929, 23.161], [1.329, 6.159, 21.406], [5.691, 3.468, 14.536], [8.364, 3.436, 19.084], [1.328, 0.91, 21.402], [1.318, 9.967, 17.51], [8.326, 2.382, 22.798], [1.49, 8.78, 19.115], [-0.105, 7.607, 18.812], [5.424, 10.17, 14.256], [6.448, 0.83, 17.968], [6.182, 6.122, 15.564], [1.326, 2.382, 22.795], [6.585, 8.929, 23.171], [3.017, 7.617, 18.972], [9.7, 0.525, 15.849], [3.081, 6.49, 23.217], [10.087, -0.421, 19.554], [3.08, -0.312, 19.563], [4.912, 3.558, 19.077], [-0.292, 0.891, 17.924], [4.461, 4.977, 15.378], [10.078, 1.235, 23.218], [3.079, 5.046, 21.692], [8.33, 6.16, 21.407], [3.016, 0.688, 17.289], [1.215, 3.668, 19.028], [8.328, 0.913, 21.405], [10.01, 6.014, 17.511], [8.178, 7.061, 18.044], [3.084, 8.932, 23.169], [10.083, 6.487, 23.222], [6.595, 2.306, 19.378], [8.558, 8.641, 19.116], [4.837, 8.88, 21.212], [4.829, 0.909, 21.408], [6.571, 4.865, 19.453], [8.332, 7.633, 22.795], [6.578, 5.045, 21.696], [8.371, 4.612, 17.291], [9.98, 4.871, 19.546], [3.078, -0.204, 21.692], [6.569, 3.678, 23.172], [1.335, 8.881, 21.208], [3.5, 6.707, 15.519], [4.826, 2.384, 22.797], [6.596, 9.878, 19.494], [10.088, 2.346, 19.371], [4.64, 8.746, 19.08], [8.32, 3.632, 21.214], [6.583, 6.486, 23.223], [1.326, 3.631, 21.212], [6.621, 5.882, 17.493], [10.071, 3.678, 23.168], [3.074, 3.681, 23.169], [4.986, 4.537, 17.317], [1.057, 4.788, 17.458], [-0.044, 6.694, 15.746], [7.96, 8.774, 15.308], [1.692, 6.196, 14.476], [7.954, 2.958, 15.462], [5.22, 8.3, 15.52], [2.572, 3.937, 11.741], [0.778, 1.398, 14.251], [4.757, 9.932, 17.412], [8.919, 7.137, 14.058], [2.998, 4.448, 14.066], [6.295, 4.236, 12.688], [9.317, 3.759, 11.616], [5.897, 8.22, 12.699], [8.072, 4.896, 13.589], [4.25, 1.59, 13.837], [1.536, 2.003, 17.886]]}, "run_times": ["melt and quench of 2 cells with the learned potential PET-MAD, 64 runs (161 atoms): 2,178 to 7,550 s each on 4 vCPUs (AMD EPYC, Intel Xeon).", "r²SCAN relaxation, 127 runs (161 atoms): 115 to 838 s each on 16 vCPUs (AMD EPYC, Intel Xeon).", "HSE06 single point, 4 runs (161 atoms): 594 to 730 s each on 16 vCPUs (AMD EPYC)."]}